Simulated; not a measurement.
{"formula": "BaSr2PtO6", "space_group": "P2_1/c", "property": "band gap", "method": {"name": "HSE06, without phonons or spin–orbit coupling", "program": "dft", "known_error": "In our one test on a magnet of a 4d or 5d metal HSE06's gap was about 2 eV wider than the measured one, and in 44 magnetic insulators of 3d metals it missed by 0.7 eV on average."}, "notes": ["The least direct gap is taken within one spin.", "HSE06 with spin–orbit coupling isn't set up here for magnets.", "Spin–orbit coupling, which is left out, may change this gap.", "Coordinates of k are in the reciprocal axes of the conventional cell.", "The remaining notes are on the crystal's structure and ground state.", "Without a U, r²SCAN can turn an insulating oxide or halide with moments into a metal.", "The magnetic orders were compared without spin–orbit coupling, which is strong on Pt, and can change which is lowest.", "r²SCAN can give a metal moments that are too large, or that the real one lacks, and can choose the wrong order."], "caution": "Some of these results are doubtful; see the notes after them.", "structure": {"cell": {"a": 5.852, "b": 6.317, "c": 10.254, "beta": 124.08}, "sites": [["Ba", "2a", 0, 0, 0], ["Sr", "4e", 0.2206, 0.0502, 0.7352], ["Pt", "2d", 0.5, 0, 0.5], ["O", "4e", 0.1855, 0.1632, 0.4631], ["O", "4e", 0.2622, 0.7488, 0.414], ["O", "4e", 0.4046, 0.0779, 0.2895]], "relaxed_in": "r²SCAN", "starting_structure": "a calculated one from the Alexandria database"}, "values": {"band_gap_eV": 0.77, "gap_type": "indirect", "valence_top_at": "zone-boundary point k = (0.5, 0, 0)", "conduction_bottom_at": "Γ", "least_direct_gap_eV": 0.99, "least_direct_gap_at": "Γ", "band_gap_with_spin_orbit_eV": null, "sizes_of_the_largest_moments_within_atomic_spheres_μB": {"Pt": 0.71, "O": 0.17}}, "ground_state": {"method": "r²SCAN", "program": "dft", "energy_above_hull_meV_per_atom": 110, "band_gap_eV": 0.0, "band_gap_with_spin_orbit_eV": 0.0, "magnetic_order": "ferromagnetic"}, "notes_on_the_results": {"notes": ["Both edges belong to the minority spin.", "HSE06 can hold up moments and open a false gap in a compound of a 4d or 5d metal that is really a metal, as many ruthenates and molybdates are.", "The structure was relaxed as a metal's, since r²SCAN leaves it no gap.", "The remaining notes are on the crystal's structure and ground state.", "Spin–orbit coupling takes the ground state's density of states at the Fermi level from 0.46 to 0.23 per eV per atom.", "By the formula's charges, its Pt has four 5d electrons, and in an octahedron spin–orbit coupling usually leaves such an ion with no moment (J = 0). So the real crystal may well have no moments on Pt, and no order of them. In our tests K₂OsBr₆ and Ba₂YIrO₆ kept their moments even with the coupling, though both are really non-magnetic (Warzanowski et al., doi:10.1103/PhysRevB.108.125120, 2023; and Hammerath et al., arXiv:1707.06027, 2017)."]}, "run_times": {"this_property": ["HSE06 single point with band energies, 2 runs (20 atoms, 60 k-points, spin-polarised): 1.9 min (bands at 15 k-points) and 1.9 min (bands at 5 k-points) on 16 vCPUs (AMD EPYC).", "HSE06 single point with band energies (20 atoms, 60 k-points, bands at 15 k-points, spin-polarised): 1.9 min on 32 vCPUs (AMD EPYC).", "PBEsol+U single point, 6 runs (20 atoms, 8 k-points, spin-polarised): 8 to 13 s each on 4 vCPUs (AMD EPYC), summing to 66 s.", "PBEsol+U search for the lowest filling of the orbitals (20 atoms, 8 k-points, spin-polarised, light settings): 77 s on 4 vCPUs (AMD EPYC).", "Together these used 2.2 vCPU-hours."]}}